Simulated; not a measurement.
{"formula": "TlSb(SO4)2", "space_group": "P-3", "property": "band gap", "method": {"name": "HSE06, without phonons or spin–orbit coupling, but for the values that name the coupling", "program": "dft", "known_error": "In our tests on 56 compounds of Tl, Pb or Bi, HSE06 without spin–orbit coupling missed the measured gap by 0.5 eV on average, and was usually too wide."}, "notes": ["HSE06's band edges were sought on its k-mesh, at points where the ground state's bands lie at or near their edges, and where its own levels pointed to a narrower gap. So a place that symmetry doesn't fix is usually taken from those bands, and is only rough.", "The change that spin–orbit coupling makes to the gap is from HSE06 made self-consistent with it.", "In our tests on 16 gaps under 4 eV, HSE06 with the coupling was 0.2 eV narrower than measured on average, and it can be 1 eV narrower in an ionic crystal.", "Coordinates of k are in the reciprocal axes of the conventional cell."], "caution": "The crystal's structure or ground state is in some doubt; see the notes after the results.", "structure": {"cell": {"a": 5.033, "c": 8.59}, "sites": [["Tl", "1a", 0, 0, 0], ["Sb", "1b", 0, 0, 0.5], ["S", "2d", "1/3", "2/3", 0.2735], ["O", "2d", "1/3", "2/3", 0.1043], ["O", "6g", 0.0611, 0.3822, 0.334]], "relaxed_in": "r²SCAN", "starting_structure": "a calculated one, made by putting other elements into a structure from the Materials Project or the Crystallography Open Database and relaxing it with the learned potential PET-OMat"}, "values": {"band_gap_eV": 5.28, "gap_type": "indirect, but nearly direct", "valence_top_at": "near k = (0.28, 0.35, 0.31)", "conduction_bottom_at": "M", "least_direct_gap_eV": 5.3, "least_direct_gap_at": "M", "band_gap_with_spin_orbit_eV": 4.96, "gap_type_with_spin_orbit": "indirect", "least_direct_gap_with_spin_orbit_eV": 5.0}, "ground_state": {"method": "r²SCAN", "program": "dft", "energy_above_hull_meV_per_atom": 34, "band_gap_eV": 4.42, "band_gap_with_spin_orbit_eV": 4.11, "magnetic_order": "none"}, "notes_on_the_results": {"notes": ["The remaining notes are on the crystal's structure and ground state.", "The crystal lies 34 meV per atom above another structure of this formula, one built by analogy with a form of TlBiS₂O₈, in space group C2/c."]}, "run_times": {"this_property": ["HSE06 single point with band energies, 2 runs (12 atoms): 10 s (32 k-points, bands at 2 k-points) and 25 s (36 k-points, bands at 4 k-points) on 16 vCPUs.", "HSE06+SOC single point with band energies (12 atoms, 32 k-points, bands at 2 k-points): 63 s on 16 vCPUs (AMD EPYC).", "Together these used 26 vCPU-minutes."]}}